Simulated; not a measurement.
{"formula": "Ba2ScF8", "space_group": "C2/m", "property": "relaxed structure and formation energy", "method": {"name": "r²SCAN", "program": "dft", "known_error": "On oxides and halides in our tests, it missed measured formation enthalpies by 0.07 eV per atom and volumes by 1% on average. Its competing phases and elements may have used any of our builds. Put on one zero, their energies agreed within 0.13 meV per atom in nine of ten, but about one magnetic run in fifty ended in another state."}, "notes": ["A learned potential took the relaxation's first steps, and DFT finished it. No distortion of lower symmetry was looked for, except any that an order of spins or orbitals brings, so the crystal may be unstable against one.", "The hull is built from a list of measured and predicted phases of these elements, in the same method. Most of those were relaxed by a learned potential and then loosely by DFT, which in a few left the potential's cell as it was.", "In our tests the cohesive energies of 22 transition metals missed by 0.4 eV per atom on average, and a compound carries its elements' errors in proportion.", "A label such as F1 counts that element's sites, in the structure's order.", "The formation energy is relative to bcc Ba, hcp Sc (ferromagnetic in r²SCAN, unlike the real metal; the moments lower that metal by about 40 meV per Sc atom) and F₂ molecules.", "Our list of phases has no other structure of this formula, so none was compared.", "Where the moments lie on non-metals, the gap in r²SCAN can be far narrower than a hybrid functional's.", "r²SCAN can choose the wrong magnetic order, or give one to a crystal that really has none."], "caution": "Some of these results are doubtful; see the notes after them.", "values": {"formation_energy_eV_per_atom": -3.77, "energy_above_hull_meV_per_atom": 111, "cohesive_energy_eV_per_atom": 5.15, "band_gap_eV": 0.38, "gap_is_direct": false, "least_direct_gap_eV": 0.41, "density_g_per_cm3": 4.72, "volume_Å3_per_atom": 15.07, "magnetic_order": "ferromagnetic", "kind_of_order_is_decided_in_this_method": false, "net_moment_μB_per_formula_unit": 1.0, "dimensions_of_bonding": 3, "is_polar": false, "nearest_neighbours_Å": {"F–F": 1.9, "Sc–F": 1.99, "Ba–F": 2.64}, "neighbours": {"Ba": "11 F at 2.64 to 3.19 Å", "Sc": "8 F (4 at 1.99 and 4 at 2.36 Å)", "F1": "1 Sc at 1.99 Å and 2 Ba at 2.76 Å", "F2": "1 Sc at 1.99 Å and 3 Ba (2 at 2.77 and 1 at 3.19 Å)", "F3": "4 Ba (2 at 2.64, 1 at 2.68 and 1 at 2.84 Å)", "F4": "1 F at 1.90 Å, 2 Sc at 2.36 Å and 2 Ba at 2.94 and 3.10 Å"}, "lowest_mixture_of_other_formulas": [{"formula": "Ba3Sc2F12", "space_group": "P4/mbm", "share_of_atoms": 0.773, "formation_energy_eV_per_atom": -4.279, "structure_is_by_analogy": true}, {"formula": "BaF2", "space_group": "Fm-3m", "share_of_atoms": 0.136, "formation_energy_eV_per_atom": -4.183, "structure_is_from": "the Materials Project"}, {"formula": "F2", "space_group": "C2/c", "share_of_atoms": 0.091, "formation_energy_eV_per_atom": -0.048, "structure_is_from": "the Materials Project"}], "energy_above_that_mixture_meV_per_atom": 111}, "structure": {"cell": {"a": 15.322, "b": 4.324, "c": 5.323, "beta": 109.93}, "sites": [["Ba", "4i", 0.3272, 0, 0.317], ["Sc", "2a", 0, 0, 0], ["F", "4i", 0.0843, 0, 0.3795], ["F", "4i", 0.1173, 0, 0.9175], ["F", "4i", 0.2773, 0, 0.7526], ["F", "4i", 0.4963, 0, 0.1748]], "relaxed_in": "r²SCAN", "before_relaxation": {"source": "a calculated one from the Alexandria database", "space_group": "C2/m", "cell": {"a": 16.951, "b": 4.257, "c": 5.164, "beta": 107.67}, "sites": [["Ba", "4i", 0.3359, 0, 0.3343], ["Sc", "2a", 0, 0, 0], ["F", "4i", 0.0956, 0, 0.3489], ["F", "4i", 0.0999, 0, 0.8629], ["F", "4i", 0.2691, 0, 0.7671], ["F", "4i", 0.4989, 0, 0.2083]]}}, "notes_on_the_results": {"notes": ["Another state ties with parallel spins, which are shown by convention.", "The lowest orders that were compared lie within 1 meV per magnetic atom of each other, so in this method the crystal would order only below about 10 K, if at all, unless other pairs of spins couple more strongly.", "Through its 11 F, Ba shares faces with 4 Ba, edges with 3 Ba and 4 Sc, and corners with 2 Ba and 1 Sc. Through its 8 F, Sc shares edges with 8 Ba and 2 Sc, and corners with 2 Ba.", "The magnetic order is undecided, since the lowest states are too close to rank with confidence.", "The gap depends on the order: in r²SCAN and on the same k-points, another state, with opposed spins and no net moment, has a gap that is 0.15 eV wider.", "The band gap is indirect, from Γ to the zone-boundary point k = (0.5, 0.5, −0.5). Both edges of the gap belong to the minority spin. The least direct gap within one spin lies at a point near k = (1, 0.39, −0.5). Here k is in the reciprocal axes of the conventional cell."]}, "run_times": {"relaxation_and_ground_state": ["The learned potential PET-MAD, first guess at the structure, which DFT may not use (11 atoms): 10 s on 4 vCPUs (AMD EPYC).", "r²SCAN single point, 6 runs (11 atoms): from 8 s (72 k-points, light settings) to 19 s (120 k-points, spin-polarised, light settings) on 4 vCPUs (AMD EPYC), summing to 79 s.", "r²SCAN single point, 11 runs (spin-polarised): from 6 s (22 atoms, 36 k-points, light settings) to 18 s (22 atoms, 60 k-points, light settings) on 16 vCPUs (AMD EPYC), summing to 2.0 min.", "r²SCAN relaxation, 4 runs (11 atoms): from 14 s (576 k-points, 2 steps) to 45 s (243 k-points, spin-polarised, 17 steps) on 16 vCPUs (AMD EPYC), summing to 93 s.", "r²SCAN single point, 2 runs (11 atoms, spin-polarised, light settings): 82 s (72 k-points) and 4.4 min (120 k-points) on 4 vCPUs (AMD EPYC).", "r²SCAN single point, 6 runs (22 atoms, spin-polarised, light settings): from 18 s (36 k-points) to 35 s (60 k-points) on 16 vCPUs (AMD EPYC), summing to 2.4 min.", "r²SCAN single point with band energies, 2 runs (11 atoms, 240 k-points, spin-polarised): 13 s (bands at 32 k-points) and 16 s (bands at 222 k-points) on 16 vCPUs (AMD EPYC).", "Together these used 2.2 vCPU-hours."]}}